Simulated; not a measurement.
{"formula": "C2H4N8O2Rb2", "space_group": "P2_1/c", "property": "Seebeck coefficient against doping and temperature", "of": {"carriers": "electrons"}, "method": {"name": "Boltzmann equation at a constant relaxation time, on r²SCAN's bands with spin–orbit coupling and without rVV10", "program": "The DFT code and BoltzTraP2 26.3.1", "known_error": "In our only tests with gaps over 1 eV in r²SCAN, on three oxides and TiCoSb, whose gaps reach 2.2 eV, it fell short of all 14 measured coefficients, typically by a third. Our checks add no k-points between the lines that a note describes, so a value can occasionally be off by several times what they show, above all where many bands cross near an edge, as in a supercell."}, "notes": ["Each mass is that of one parabolic band with as many electrons and the same conductivity or Seebeck coefficient.", "While one sign of carrier conducts, the coefficient depends on how the relaxation time changes with energy, and not on its length. The second set of values has scattering in proportion to the density of states, which in doped crystals missed measurements by more, nearly always falling short, and sometimes had the wrong sign.", "The highest power factor is sought among the dopings of 10¹⁷ to 10²¹ per cm³ that give the coefficient the carriers' own sign, and leave the Fermi level within 0.5 eV of the gap.", "Doping only moves the Fermi level in the static crystal's bands, which is crude at 10²¹ per cm³. Phonon drag and polarons are left out, and whether the crystal can be so doped or so heated isn't calculated.", "The remaining notes are on the crystal's structure and ground state.", "The gap in r²SCAN+rVV10 is typically 20 to 30% too narrow, by our tests."], "caution": "Some of these results are doubtful; see the notes after them.", "structure": {"cell": {"a": 4.022, "b": 11.275, "c": 9.84, "beta": 92.63}, "sites": [["Rb", "4e", 0.2357, 0.0962, 0.1706], ["C", "4e", 0.0856, 0.5559, 0.994], ["O", "4e", 0.2731, 0.0903, 0.8703], ["N", "4e", 0.1039, 0.617, 0.8778], ["N", "4e", 0.2467, 0.6115, 0.0976], ["N", "4e", 0.2832, 0.7131, 0.9114], ["N", "4e", 0.3665, 0.7096, 0.042], ["H", "4e", 0.1515, 0.1059, 0.7832], ["H", "4e", 0.405, 0.1626, 0.8886]], "relaxed_in": "r²SCAN+rVV10", "starting_structure": "a calculated one from the Materials Cloud three-dimensional crystals database, as copied in the data set Massive Atomic Diversity"}, "values": {"net_doping_per_cm3": [1e+18, 1e+19, 1e+20, 1e+21], "seebeck_coefficient_microvolt_per_K": {"300 K": [-700, -502, -305, -114], "600 K": [-747, -549, -350, -147], "900 K": [-764, -565, -366, -162]}, "seebeck_coefficient_with_scattering_by_density_of_states_microvolt_per_K": {"300 K": [-669, -472, -278, -119], "600 K": [-746, -548, -350, -154], "900 K": [-765, -567, -368, -164]}, "seebeck_coefficient_by_axis_microvolt_per_K": {"best conducting": {"300 K": [-716, -518, -321, -126], "600 K": [-757, -558, -359, -155], "900 K": [-770, -571, -372, -166]}, "second": {"300 K": [null, null, null, null], "600 K": [null, null, null, null], "900 K": [null, null, null, null]}, "third": {"300 K": [-650, -452, -253, -43], "600 K": [-691, -492, -293, -85], "900 K": [-721, -522, -323, -121]}}, "conductivity_over_relaxation_time_1e18_per_ohm_m_s": {"300 K": [0.0044, 0.044, 0.43, 3.6], "600 K": [0.0033, 0.033, 0.32, 2.9], "900 K": [0.0026, 0.026, 0.26, 2.3]}, "conductivity_over_relaxation_time_by_axis_1e18_per_ohm_m_s": {"best conducting": {"300 K": [0.01, 0.1, 1.0, 9.4], "600 K": [0.0086, 0.086, 0.85, 7.9], "900 K": [0.007, 0.07, 0.7, 6.4]}, "second": {"300 K": [null, null, null, null], "600 K": [null, null, null, null], "900 K": [null, null, null, null]}, "third": {"300 K": [0.001, 0.01, 0.095, 0.55], "600 K": [0.00049, 0.0049, 0.047, 0.32], "900 K": [0.0003, 0.003, 0.03, 0.22]}}, "fermi_level_above_the_conduction_band_bottom_eV": {"300 K": [-0.15, -0.09, -0.03, 0.05], "600 K": [-0.36, -0.24, -0.12, 0.02], "900 K": [-0.57, -0.39, -0.21, -0.02]}, "conductivity_mass_in_electron_masses": {"300 K": [6.5, 6.5, 6.6, 7.8], "600 K": [8.6, 8.6, 8.7, 9.8], "900 K": [11, 11, 11, 12]}, "seebeck_mass_in_electron_masses": {"300 K": [5.0, 5.0, 4.9, 4.2], "600 K": [3.6, 3.6, 3.5, 3.0], "900 K": [2.7, 2.7, 2.7, 2.3]}, "highest_power_factor_over_relaxation_time_1e10_W_per_m_K2_s": {"300 K": 5.7, "600 K": 6.8, "900 K": 6.3}, "doping_at_that_power_factor_per_cm3": {"300 K": 4e+20, "600 K": 6e+20, "900 K": 7e+20}, "seebeck_coefficient_at_that_power_factor_microvolt_per_K": {"300 K": -180, "600 K": -192, "900 K": -200}, "gap_of_these_bands_eV": 4.44}, "ground_state": {"method": "r²SCAN+rVV10", "program": "dft", "energy_above_hull_meV_per_atom": 162, "magnetic_order": "none"}, "notes_on_the_results": {"notes": ["The electrons are so heavy that they may hop rather than move in bands, which the calculation assumes.", "The bands have a gap of 4.44 eV, against a gap of 4.44 eV without spin–orbit coupling.", "Within 0.3 eV of their bottom, the conduction bands have minima at Γ (one valley) and at the zone-boundary point k = (0, 0, 0.5) (one valley, 0.03 eV higher). Here k is in the reciprocal axes of the conventional cell. Valleys with a barrier of under 15 meV between them count as one. Where two bands cross, the interpolation can make the crossing look like a valley.", "The sums count the calculated bands' states within 1.2 eV of the band edges, with BoltzTraP2's limit on the Fermi function's argument (fd._FD_XMAX) set to 60. For the second set, our script finds the mean squared velocity at each energy in bins of 0.005 meV, on up to eight randomly shifted k-meshes.", "BoltzTraP2 interpolated the bands from 477 k-points that symmetry leaves distinct, and misses further points near the edges by about 1 meV. The crystal's lattice planes lie up to 11.3 Å apart, so each k-point near a band edge was put on a line of 16 across the zone, at right angles to those planes. As a check, the sums were repeated with lines of half as many, and with a Fourier series that is smoother from one line to the next, each time with other random shifts. That changes the given tables of Seebeck coefficients and conductivities by 4% or less, with a coefficient's size taken as at least 86 μV/K and at most 500. Any that it changes by over 5%, or doesn't give, is null, as is an axis's coefficient wherever its conductivity is. So is any mass or power factor that rests on one, or itself changes by over 10%, or whose best doping isn't settled.", "The values without an axis are for grains of all orientations side by side. In so low a symmetry the axes are the conductivity's principal ones, which are found anew at each doping and temperature. It can conduct under 5% as well along the second and along the third as it does at best, so the coefficient there is of little use."]}, "run_times": {"this_property": ["r²SCAN single point (36 atoms, 20 k-points): 16 s on 4 vCPUs (AMD EPYC).", "r²SCAN single point (36 atoms, 84 k-points): 13 s on 16 vCPUs (AMD EPYC).", "r²SCAN single point with band energies, 2 runs (36 atoms, 20 k-points): 11 s (bands at 15 k-points) and 21 s (bands at 67 k-points) on 16 vCPUs (AMD EPYC).", "r²SCAN+SOC single point with band energies, 2 runs (36 atoms, 20 k-points): 61 s (bands at 33 k-points) and 2.5 min (bands at 113 k-points) on 16 vCPUs (Intel Xeon).", "r²SCAN+SOC single point with band energies, 2 runs (36 atoms, 20 k-points): 4.0 min (bands at 189 k-points) and 5.8 min (bands at 188 k-points) on 16 vCPUs (Intel Xeon).", "BoltzTraP2, band interpolation and Boltzmann transport, 3 runs (36 atoms, 16 bands): from 25 s (265 irreducible k-points) to 37 s (477 irreducible k-points) on 4 vCPUs (AMD EPYC), summing to 95 s.", "BoltzTraP2, band interpolation and search for valleys (36 atoms, 16 bands, 106 irreducible k-points): 2 s on 4 vCPUs (Intel Xeon).", "Together these used 3.9 vCPU-hours."]}}